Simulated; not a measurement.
{"formula": "V(PO4)F", "space_group": "P-1", "property": "a calculation that gave no result", "of": {"calculation": "magnetocrystalline anisotropy", "settings": {"functional": "r2SCAN", "self-consistent": false}}, "method": {"name": "magnetocrystalline anisotropy, for the crystal as relaxed in r²SCAN+U (U = 1 eV on V)", "program": "dft"}, "notes": ["The remaining notes are on the crystal's structure and ground state.", "r²SCAN+U can choose the wrong magnetic order, or give one to a crystal that really has none.", "A U can give moments to a compound with one d electron that really has none, as it does the metal SrVO₃, and VO₂, whose ions really pair."], "structure": {"cell": {"a": 5.107, "b": 5.133, "c": 7.234, "alpha": 108.01, "beta": 109.4, "gamma": 94.69}, "sites": [["V", "1a", 0, 0, 0], ["V", "1h", 0.5, 0.5, 0.5], ["P", "2i", 0.1221, 0.4253, 0.7613], ["O", "2i", 0.1614, 0.2696, 0.9123], ["O", "2i", 0.1745, 0.6616, 0.4092], ["O", "2i", 0.1874, 0.7447, 0.8867], ["O", "2i", 0.3436, 0.3708, 0.6592], ["F", "2i", 0.32, 0.1509, 0.2658]], "relaxed_in": "r²SCAN+U (U = 1 eV on V)", "starting_structure": "a calculated one from the Alexandria database"}, "ground_state": {"method": "r²SCAN+U", "program": "dft", "energy_above_hull_meV_per_atom": 6, "magnetic_order": "ferromagnetic"}, "notes_on_the_results": {"notes": ["The anisotropy is not settled, since second variation couldn't be solved, and self-consistent runs alone aren't made for an order of so low a symmetry. The finest k-mesh has 96 points, with a smearing of 0.05 eV.", "The remaining notes are on the crystal's structure and ground state.", "The crystal lies 6 meV per atom above another structure of this formula, one from the Materials Project in space group C2/c."]}, "run_times": {"this_calculation": ["r²SCAN single point with force-theorem magnetic anisotropy, stopped by an error (14 atoms, 75 k-points, spin-polarised): 28 s on 16 vCPUs (AMD EPYC).", "r²SCAN single point, 2 runs (14 atoms, spin-polarised): 15 s (75 k-points) and 19 s (96 k-points) on 16 vCPUs (AMD EPYC).", "pymatgen, Ewald sums of magnetic dipoles: 1 s on 4 vCPUs (Intel Xeon).", "Together these used 17 vCPU-minutes."]}}